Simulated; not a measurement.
{"formula": "TaNbIr2", "space_group": "P4/mmm", "property": "Mössbauer parameters", "of": {"nucleus": "193Ir"}, "method": {"name": "r²SCAN", "program": "dft", "known_error": "These runs use's own PAW data, which differ from the ground state's."}, "notes": ["Spin–orbit coupling is left out, which can move the gradients at and beside Ta and Ir. In our tests it moved some heavy elements' by next to nothing, and Bi's in Bi₂Se₃ by over half."], "structure": {"cell": {"a": 4.054, "c": 3.855}, "sites": [["Ta", "1a", 0, 0, 0], ["Nb", "1c", 0.5, 0.5, 0], ["Ir", "2e", 0, 0.5, 0.5]], "relaxed_in": "r²SCAN", "starting_structure": "a calculated one from the Alexandria database"}, "values": {"sites": {"Ir": {"isomer_shift_mm_per_s": 1.01, "quadrupole_splitting_mm_per_s": 0.63, "Vzz_1e21_V_per_m2": 4.07, "asymmetry": 0.12, "Vzz_axis": "along c"}}}, "ground_state": {"method": "r²SCAN", "program": "dft", "energy_above_hull_meV_per_atom": 16, "magnetic_order": "none"}, "notes_on_the_results": {"notes": ["The parameters are for atoms at rest. Velocities are for the γ ray of 73 keV. The splitting has the sign of eQVzz, for the ground level's tabulated quadrupole moment Q of +751 mb (Stone, IAEA, INDC(NDS)-0833, 2021).", "By Löwdin's projections in the DFT code, Ir's d orbitals hold 7.91 electrons, and dxy + dx²−y² − (dxz + dyz)/2 − dz² is 0.00, with z along the axis of Vzz. These counts move charge from anions to cations, so they compare only between sites with like neighbours, and to about 0.03 electron. A positive imbalance makes Vzz more positive, but uneven p orbitals, which aren't counted, often outweigh it.", "The isomer shift is against Ir metal, from the density at the nucleus by a straight line that is fitted to the measured shifts of 7 sites. So few sites make the known error itself unsure, and five of them are complex ions, which we calculated in salts of our own choice."]}, "run_times": {"this_property": ["r²SCAN single point with electric field gradients (4 atoms, 15,680 k-points): 2.9 min on 4 vCPUs (Intel Xeon).", "r²SCAN single point with electric field gradients on a coarser k-mesh as a check (4 atoms, 5,880 k-points): 70 s on 4 vCPUs (Intel Xeon).", "r²SCAN single point (4 atoms, 3,380 k-points): 20 s on 4 vCPUs (Intel Xeon).", "Together these used 17 vCPU-minutes."]}}